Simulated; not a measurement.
{"formula": "CsGdCdSe3", "space_group": "Cmcm", "property": "the gap and the moments in a hybrid functional", "method": {"name": "a hybrid functional, starting from the crystal as relaxed in r²SCAN+rVV10", "program": "dft", "settings": {"hybrid": "PBE0"}, "run_in": "PBE0", "as_run": ["The DFT code calculated the crystal as relaxed in r²SCAN+rVV10, with no atom moved and in its magnetic order, in PBE0, which has 25% exact exchange at every range, with the rest of exchange and correlation from PBE."], "in_general": "Bands and any moments are made self-consistent in the hybrid from the ground state's magnetic order, with atoms held and without spin–orbit coupling. The less a crystal screens, the more exact exchange it needs. In our tests against 125 nonmagnetic solids' measured gaps, HSE06 was mostly nearer where PBE0 gave under 5 eV, which averaged 0.5 too wide. PBE0 was nearer above. Beyond 6.5 eV both fell short. The DFT code gives the levels and the moments, and our own scripts find the band edges among them."}, "notes": ["The DFT code calculated the crystal as relaxed in r²SCAN+rVV10, with no atom moved and in its magnetic order, in PBE0, which has 25% exact exchange at every range, with the rest of exchange and correlation from PBE."], "values": {"band_gap_by_PBE0_in_eV": 3.76}, "structure": {"cell": {"a": 4.281, "b": 15.797, "c": 11.156}, "sites": [["Cs", "4c", 0, 0.2571, 0.25], ["Gd", "4a", 0, 0, 0], ["Cd", "4c", 0, 0.5423, 0.25], ["Se", "4c", 0, 0.9403, 0.25], ["Se", "8f", 0, 0.3782, 0.5463]], "relaxed_in": "r²SCAN+rVV10", "starting_structure": "a measured one from the Crystallography Open Database"}, "notes_on_the_results": {"notes": ["Band gap (PBE0): 3.76 eV, direct. That is in the zone of the magnetic cell, which is twice as large as the crystal's primitive cell and folds its bands. r²SCAN+rVV10's own gap is 2.55 eV, and its least direct gap is 2.57 eV.", "Moments in PBE0: Gd 7.01 (6.99 before) μB, with a net moment of 0.00 μB per formula unit."]}, "run_times": {"this_calculation": ["PBE0 single point with band energies (24 atoms, 12 k-points, bands at 6 k-points, spin-polarised): 73 s on 32 vCPUs (AMD EPYC)."]}}